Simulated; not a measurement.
{"formula": "Bi2MnPdO6", "space_group": "R3", "property": "effective masses", "method": {"name": "r²SCAN+U without spin–orbit coupling or phonons, as the bare bands' conductivity masses, averaged over each edge's carriers at 300 K", "program": "The DFT code and BoltzTraP2 26.3.1", "known_error": "We have no test on magnets, whose masses depend strongly on the functional and the U."}, "notes": ["A carrier's mass is the harmonic mean over directions.", "The distance to the next band is the least at one k-point, among the states within 0.1 eV of the edge.", "The masses are averaged over magnetic domains.", "Spin–orbit coupling on its heavy atoms can change the masses markedly.", "The moments are held in their order, which a real crystal may have lost at 300 K. Another order, even of nearly the same energy, can halve or double a heavy mass.", "These masses can depend strongly on the U, and with the same U two codes differed by a quarter in one of our tests. Real carriers in such a crystal may hop as small polarons, which are left out.", "The remaining notes are on the crystal's structure and ground state.", "In our tests on oxides, the gap in r²SCAN with a U missed measured ones by 0.5 eV on average, and was about as often too wide as too narrow.", "r²SCAN+U can choose the wrong magnetic order, or give one to a crystal that really has none."], "caution": "Some of these results are doubtful; see the notes after them.", "values": {"electron_mass_mₑ": 1.3, "electron_masses_by_direction_mₑ": {"in the ab plane": 1.2, "along c": 1.5}, "electron_density_of_states_mass_mₑ": 2.4, "effective_density_of_conduction_states_at_300_K_per_cm3": 9.2e+19, "distance_to_the_next_conduction_band_of_its_spin_eV": 0.37, "hole_mass_mₑ": 2.9, "hole_masses_by_direction_mₑ": {"in the ab plane": 2.9, "along c": 2.9}, "hole_density_of_states_mass_mₑ": 4.8, "effective_density_of_valence_states_at_300_K_per_cm3": 2.7e+20, "distance_to_the_next_valence_band_of_its_spin_eV": 0.08}, "structure": {"cell": {"a": 5.662, "c": 13.944}, "sites": [["Bi", "3a", 0, 0, 0], ["Bi", "3a", 0, 0, 0.496], ["Mn", "3a", 0, 0, 0.2206], ["Pd", "3a", 0, 0, 0.7131], ["O", "9b", 0.0994, 0.3532, 0.7863], ["O", "9b", 0.1031, 0.7436, 0.2876]], "relaxed_in": "r²SCAN+U (U = 1.7 eV on Mn)", "starting_structure": "a calculated one from the Alexandria database"}, "ground_state": {"method": "r²SCAN+U", "program": "dft", "energy_above_hull_meV_per_atom": 108, "magnetic_order": "antiferromagnetic"}, "notes_on_the_results": {"notes": ["The gap of these bands, 0.69 eV, is well under HSE06's, 1.24, but HSE06 can overstate the gaps of such compounds, so either may be the nearer.", "The magnetic cell is twice as large as the crystal's primitive cell. That folds the bands, so the next band can be the same one, brought from another wavevector."]}, "run_times": {"this_property": ["r²SCAN+U single point with band energies, 5 runs (20 atoms, 168 k-points, spin-polarised): from 55 s (bands at 122 k-points) to 2.4 min (bands at 320 k-points) on 16 vCPUs (AMD EPYC), summing to 9.5 min.", "BoltzTraP2, band interpolation and Boltzmann transport (20 atoms, 8 bands, 648 irreducible k-points): 17 s on 4 vCPUs (AMD EPYC).", "Together these used 2.6 vCPU-hours."]}}